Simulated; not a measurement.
{"formula": "MoBr3", "space_group": "Pmmn", "property": "relaxed structure and ground state", "method": {"name": "r²SCAN+D4", "program": "dft", "in_general": "The crystal is relaxed with density functional theory in a plane-wave PAW code, using r²SCAN+D4, with spin. That is r²SCAN, a meta-GGA functional, with the D4 correction for dispersion forces. DFT starts from a learned potential's guess (PET-MAD or PET-OMat) where that lies near the starting structure, and from the starting structure too where the guess goes far. A few collinear magnetic orders are tried wherever a moment survives, and the relaxation keeps the starting symmetry unless such an order lowers it. All this is at 0 K, for perfectly ordered crystals, without zero-point energy, spin–orbit coupling or a Hubbard U. D4 adds an attraction between pairs of atoms, whose strength goes by their elements, their numbers of neighbours and their estimated charges, and a term for triples. For many elements the pairs' strength can change abruptly with the number of neighbours, which put steps of up to 40 meV per atom in the energies of their measured crystals as we scaled the cells. Such steps turned up with Be, Na, Mg, K, Ca, Cr, Mn, Fe, Co, Ni, Rb, Sr, Tc, Ru, Pd, In, Sn, Cs, Ba, Eu, Re, Os, Tl and Pb, though seldom with some of them. Smaller ones, of up to about 7 meV per atom, also turned up with some of the other elements, most often Mo and W."}, "values": {"volume_Å3_per_atom": 29.51, "density_g_per_cm3": 4.72, "formation_energy_eV_per_atom": -0.783, "band_gap_eV": 1.97, "least_direct_gap_eV": 1.97, "magnetic_order": "antiferromagnetic", "net_spin_moment_μB_per_formula_unit": 0.0, "largest_atomic_spin_moment_μB": 1.89}, "structure": {"origin_choice": 2, "cell": {"a": 6.152, "b": 11.529, "c": 6.657}, "sites": [["Mo", "4f", 0.0145, 0.25, 0.2458], ["Br", "2a", 0.25, 0.25, 0.9257], ["Br", "2b", 0.25, 0.75, 0.4476], ["Br", "4e", 0.25, 0.0898, 0.4058], ["Br", "4e", 0.25, 0.5967, 0.9075]], "relaxed_in": "r²SCAN+D4", "starting_structure": "a measured one from the Crystallography Open Database", "before_relaxation": {"space_group": "Pmmn", "origin_choice": 2, "cell": {"a": 6.077, "b": 11.442, "c": 6.605}, "sites": [["Mo", "4f", 0.0135, 0.25, 0.2461], ["Br", "2a", 0.25, 0.25, 0.9273], ["Br", "2b", 0.25, 0.75, 0.4427], ["Br", "4e", 0.25, 0.0896, 0.4069], ["Br", "4e", 0.25, 0.5955, 0.9082]]}}, "measured": ["Measured at 298 K: a = 6.077 Å, b = 11.442 Å and c = 6.605 Å (Merlino et al., Chemistry of Materials, 2004; COD 4000455). The relaxed volume is 2.8% larger. In the measured cell, the relaxed fractional coordinates put every atom within 0.04 Å of its measured place."], "notes_on_the_results": {"notes": ["Relaxed MoBr₃: space group Pmmn, 16 atoms in the primitive cell, 29.51 Å³ per atom, 4.72 g/cm³", "Neighbours: Mo has 6 Br (3 at 2.58 and 3 at 2.61 Å) and 2 Mo at 2.90 and 3.25 Å [MoBr₆ octahedron, angles 85 to 92°]. Br1 has 2 Mo at 2.58 Å (68° apart). Br2 has 2 Mo at 2.61 Å (77° apart). Br3 has 2 Mo at 2.58 Å (68° apart). Br4 has 2 Mo at 2.61 Å (77° apart).", "The strongest bonds, judged by their lengths, form chains, and the shortest contact between those is Br–Br at 3.91 Å.", "DFT ends in this structure both from the starting structure and from a learned potential's guess.", "Formation energy: −0.783 eV per atom, from bcc Mo (space group Im-3m) and solid Br₂ (space group Cmce).", "Magnetism: antiferromagnetic, with no net moment. Spins are opposed in all of the Mo–Mo pairs at 2.90 Å and in all at 3.25 Å. The spins form alternating (110) layers, 2.6 to 2.9 Å apart. The moments within atomic spheres, whose radii are about 0.4 of each atom's shortest bond and so grow with it, are Mo ±1.89 μB.", "No state is clearly lower than this one, of those found from 18 collinear starts. On the structure relaxed from parallel spins, rougher runs with fewer k-points give the states these energies in meV per Mo, by the share of Mo–Mo pairs that are opposed: all at 2.76 Å, none at 6.63 Å, all at 6.67 Å and all at 6.71 Å, −111; all at 2.76 Å, half at 6.63 Å, all at 6.67 Å and half at 6.71 Å, −110; this order (all at 2.76 Å, all at 6.63 Å, none at 6.67 Å and all at 6.71 Å), −110; all at 2.76 Å, all at 6.63 Å, all at 6.67 Å and none at 6.71 Å, −110; parallel (1.4 μB on Mo), 0. With each relaxed and with the full k-points, this state lies 122 meV per Mo below parallel spins. The list leaves out further states, from −110 up.", "Band gap (r²SCAN+D4): 1.97 eV, direct, at the zone-boundary point k = (0.5, 0.5, 0). Here k is in the reciprocal axes of the conventional cell."]}, "run_times": {"this_calculation": ["r²SCAN+D4 single point, 20 runs (16 atoms): from 7 s (36 k-points, light settings) to 23 s (96 k-points) on 4 vCPUs (AMD EPYC), summing to 5.3 min.", "r²SCAN+D4 single point, 38 runs (spin-polarised): from 6 s (16 atoms, 36 k-points, light settings) to 32 s (32 atoms, 16 k-points, light settings) on 16 vCPUs, summing to 8.2 min.", "r²SCAN+D4 relaxation, 23 runs: from 7 s (16 atoms, 48 k-points, spin-polarised, 2 steps) to 50 s (32 atoms, 12 k-points, spin-polarised, 11 steps) on 16 vCPUs, summing to 7.8 min.", "r²SCAN+D4 single point (16 atoms, 36 k-points, spin-polarised, light settings): 31 s on 16 vCPUs (Intel Xeon).", "r²SCAN+D4 single point with band energies, 3 runs (16 atoms, 96 k-points, spin-polarised): from 19 s (bands at 10 k-points) to 55 s (bands at 58 k-points) on 16 vCPUs, summing to 1.8 min.", "Together these used 5.2 vCPU-hours."]}}